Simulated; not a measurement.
{"subject": "A step of wet etching: the Si–N bond of Si(NH₂)₃–NHCH₃, attacked in water by OH⁻, with 3 further water molecules", "context": "The cluster is a free molecule that stands for one site of SiCN, with no lattice to hold it. The etchant is met in TMAH, KOH and ammonia baths. Clusters and etchants are crossed systematically, so this needn't be a workable etch, and one step's rate isn't a film's etch rate.", "cluster_smiles": "C[NH:2][Si:1](N)(N)N", "etchant_smiles": "[OH-:3]", "numbered_atoms": "1 is the centre, 2 leaves it, and 3 or an atom like it attacks. Protons on N, O, S and halogens are free to move, so the names are of the starting forms.", "total_charge": -1, "method": {"search": "A learned potential (OrbMol-v2), with a correction for the solvent that we fitted to DFT, searched at random for the complexes, intermediates and saddles, with protons passing directly or by way of the other molecules. It kept only paths on which the named etchant breaks the named bond, though a water may bind the centre too, and which leave the cluster's other bonds whole. So an attack by another of the molecules, on another bond or on a capping group may be faster. Most of that search ran on a quicker network that we taught to copy the potential, which then refined the lowest. All structures are closed shells, so no path by way of radicals, or of the solid's own electrons and holes, was searched.", "structures_and_vibrations": "B3LYP-D4 in PySCF, in a C-PCM continuum of water with SMD's radii (but at least 2 Å for metals), then converged the lowest candidates, followed each saddle downhill to both its ends by relaxations in short steps, and gave the vibrations, by differences of its forces. Its basis is def2-SVP on H to F, and def2-TZVP on heavier atoms without the main groups' f functions, with diffuse functions on N, chalcogens and halogens. Every structure, vibration and energy here is from DFT or beyond. ", "energies": "Final energies are single points by PySCF, in the def2-TZVPD basis with density fitting, in SMD's continuum of water at 25 °C, with SMD18's radii for Br and I and at least 2 Å for each metal. Elements past Kr have def2's scalar-relativistic core potentials, and there is no other relativity, no spin–orbit coupling and no counterpoise correction. The second continuum is C-PCM, with 1.2 times the van der Waals radii (1.32 Å for H, and at least 2.4 Å for metals) and no surface tensions. The values in a vacuum are on the same structures. There most ions with two or more negative charges don't bind their last electrons, which only the basis holds in. CCSD(T) is a composite estimate of its basis limit in a vacuum, with ωB97M-V's solvation energy added: Hartree–Fock in quadruple zeta, MP2's correlation extrapolated from triple and quadruple zeta (both by PySCF), and Psi4's DLPNO-CCSD(T) less its local MP2 in triple zeta, with its normal cut-offs, but for a tight one on pairs and looser ones on triples. The bases are jun-cc-pV(n+d)Z for H, B to F and Al to Cl, cc-pwCVnZ for the d block, and aug-cc-pwCVnZ less its highest diffuse shell for the heavier p block, with core potentials from Cu on. The d block's outer cores and the heavier p block's d shells are correlated, and other cores are frozen. On 14 small reactions of ours, the local approximation was 0.014 eV (0.6% of their mean size) from canonical CCSD(T) on average, and at most 0.04 eV (3%), and bound every complex a little too weakly.", "charges_and_bond_orders": "Charges, Wiberg's bond orders (both in intrinsic atomic orbitals) and frontier levels are ωB97M-V's in SMD. Atoms are numbered by their lines in that point's own structure, and angles are in degrees.", "free_energies": "A free energy adds to each method's energy the zero-point and thermal terms of a rigid rotor and harmonic oscillator, with Grimme's free-rotor entropy for soft modes, at 1 mol/L. Each state is the lowest arrangement that was found for it, with no symmetry number or entropy of conformers, so values are for one bond. Changes of conformer and of hydrogen bonds, the moves of protons away from an intermediate's centre or within the reactants' and products' complexes, and a metal's uptake of water are all taken to be fast.", "barriers_and_rates": "The barrier is the largest rise in free energy along the path, from the separate reactants, their complex, or any intermediate that is reached before that rise's top. B3LYP-D4, with estimated thermal terms, judges which minima off the path are so reached. But where such a minimum seemed deep enough to raise the barrier, and its way in lay within about 30 kJ/mol of that top, ωB97M-V at 25 °C settles it for all methods. Every method's barrier is along the path that is lowest by ωB97M-V, which needn't be its own lowest. Rates are Eyring's, with no tunnelling or recrossing. The continuum is that of pure water at 25 °C at every temperature, which is a rough stand-in for a hot or concentrated bath, and its own entropy is counted in the energy. Bringing molecules together costs a gas's entropy here, so a barrier from the separate reactants probably grows too fast with temperature, by roughly 15 kJ/mol in 100 K, and these rates give no reliable activation energy."}, "known_errors": "These calculations missed their check against measurements, in every method. On 31 measured rates of molecules in water, ωB97M-V's barriers are 13 kJ/mol (17%) off on average, which is over a hundredfold in rate. It orders 49 of 53 clearly different pairs of molecules' rates rightly, but its differences are about as far off as the measured ones are large. Against 19 etch rates of Si, Ge and their compounds, each taken as one site's barrier, it's 27 kJ/mol (30%) off, and orders only 16 of 21 clear pairs rightly, so it doesn't predict selectivities. Its 22 activation energies are 30 kJ/mol (51%) too low on average. No molecule tested an oxidation, fluoride's attack on Si, or any bond of Si or Ge but Si–O, and nothing tested HfO₂, ZrO₂, a low-k film or any III–V compound but AlN. For Si–N bonds, ωB97M-V's barriers are 38 kJ/mol (40%) too low on average against six etch rates of silicon nitride, and they wrongly make it faster than silica in dilute HF. Water's own path also runs in such a bath, so a barrier above water's doesn't mean that this etchant slows the step. In our own tests, three new searches in place of the one, with an earlier and less thorough way of following them up, moved 102 barriers by 4 kJ/mol (6%) on average, 13 of them by over 10, and by at most 26. Converging and vibrating the structures again in a triple-zeta basis on every atom moved 21 smaller cases' barriers by 1.2 kJ/mol (1.4%) on average, and by at most 4. The forces leave out the grid's response. Adding it, on a finer grid, moved 34 structures' free energies by 0.3 kJ/mol on average (0.4% of a typical barrier), and by at most 3.", "separate_reactants": {"about": "The zero of every level is the cluster alone at 1 mol/L, and the etchant together with its waters at 1 mol/L, each in the continuum.", "cluster": {"centre": "Si3", "centre's_charge": 1.72, "centre's_neighbours": [{"atoms": "Si3–N2", "group": "NH(C), which leaves", "length_ang": 1.722, "bond_order": 0.78, "charge": -0.88, "hydrogen_bonds_accepted": 0}, {"atoms": "Si3–N4", "group": "NH₂", "length_ang": 1.725, "bond_order": 0.8, "charge": -1.06, "hydrogen_bonds_accepted": 0, "angle_from_the_leaving_atom": 103}, {"atoms": "Si3–N5", "group": "NH₂", "length_ang": 1.723, "bond_order": 0.8, "charge": -1.06, "hydrogen_bonds_accepted": 0, "angle_from_the_leaving_atom": 105}, {"atoms": "Si3–N6", "group": "NH₂", "length_ang": 1.726, "bond_order": 0.79, "charge": -1.06, "hydrogen_bonds_accepted": 0, "angle_from_the_leaving_atom": 122}], "highest_filled_eV": -8.701, "lowest_empty_eV": 0.886}, "etchant_with_its_waters": {"molecules": "OH⁻ + 3 H₂O", "highest_filled_eV": -9.85}}, "mechanism": "associative: the centre takes a new group, and the bond breaks afterwards", "lowest_path_found": [{"point": "the reactants' complex", "molecules": "SiCH₁₀N₄ + OH⁻ + 3 H₂O", "free_energy_at_25_C_kJ_per_mol": {"ωB97M-V": 24.5, "PBE0-D3(BJ)": 21.0, "r²SCAN-D4": 18.9, "LC-ωPBE-D3(BJ)": 26.4, "CCSD(T)": 26.8, "ωB97M-V in C-PCM": 34.2}, "energy_without_thermal_terms_by_ωB97M-V_kJ_per_mol": -40.4, "centre": "Si3", "centre's_charge": 1.73, "centre's_neighbours": [{"atoms": "Si3–N2", "group": "NH(C), which leaves", "length_ang": 1.711, "bond_order": 0.81, "charge": -0.87, "hydrogen_bonds_accepted": 0}, {"atoms": "Si3–N4", "group": "NH₂", "length_ang": 1.738, "bond_order": 0.76, "charge": -1.02, "hydrogen_bonds_accepted": 1, "angle_from_the_leaving_atom": 102}, {"atoms": "Si3–N5", "group": "NH₂", "length_ang": 1.737, "bond_order": 0.75, "charge": -1.03, "hydrogen_bonds_accepted": 1, "angle_from_the_leaving_atom": 119}, {"atoms": "Si3–N6", "group": "NH₂", "length_ang": 1.716, "bond_order": 0.82, "charge": -1.05, "hydrogen_bonds_accepted": 0, "angle_from_the_leaving_atom": 106}], "imaginary_modes_counted_as_real_per_cm": ["5i"]}, {"point": "saddle 1", "what": "Between the two ends of its descents, Si3–O9 forms.", "unstable_mode_per_cm": "142i", "that_mode_mostly_changes": ["Si3–O9"], "free_energy_at_25_C_kJ_per_mol": {"ωB97M-V": 75.2, "PBE0-D3(BJ)": 78.3, "r²SCAN-D4": 70.4, "LC-ωPBE-D3(BJ)": 82.6, "CCSD(T)": 80.0, "ωB97M-V in C-PCM": 80.9}, "energy_without_thermal_terms_by_ωB97M-V_kJ_per_mol": 1.6, "centre": "Si3", "centre's_charge": 1.7, "centre's_neighbours": [{"atoms": "Si3–N2", "group": "NH(C), which leaves", "length_ang": 1.777, "bond_order": 0.69, "charge": -0.84, "hydrogen_bonds_accepted": 1}, {"atoms": "Si3–N4", "group": "NH₂", "length_ang": 1.754, "bond_order": 0.72, "charge": -1.0, "hydrogen_bonds_accepted": 1, "angle_from_the_leaving_atom": 100}, {"atoms": "Si3–N5", "group": "NH₂", "length_ang": 1.733, "bond_order": 0.8, "charge": -1.05, "hydrogen_bonds_accepted": 0, "angle_from_the_leaving_atom": 105}, {"atoms": "Si3–N6", "group": "NH₂", "length_ang": 1.733, "bond_order": 0.8, "charge": -1.04, "hydrogen_bonds_accepted": 0, "angle_from_the_leaving_atom": 97}, {"atoms": "Si3–O9", "group": "OH", "length_ang": 2.531, "bond_order": 0.17, "charge": -1.02, "hydrogen_bonds_accepted": 1, "angle_from_the_leaving_atom": 173}]}, {"point": "intermediate 1", "what": "an adduct", "molecules": "SiCH₁₁N₄O⁻ + 3 H₂O", "free_energy_at_25_C_kJ_per_mol": {"ωB97M-V": 46.4, "PBE0-D3(BJ)": 44.3, "r²SCAN-D4": 36.7, "LC-ωPBE-D3(BJ)": 51.3, "CCSD(T)": 44.2, "ωB97M-V in C-PCM": 50.8}, "energy_without_thermal_terms_by_ωB97M-V_kJ_per_mol": -36.8, "centre": "Si3", "centre's_charge": 1.69, "centre's_neighbours": [{"atoms": "Si3–N2", "group": "NH(C), which leaves", "length_ang": 1.895, "bond_order": 0.54, "charge": -0.8, "hydrogen_bonds_accepted": 1}, {"atoms": "Si3–N4", "group": "NH₂", "length_ang": 1.788, "bond_order": 0.68, "charge": -0.99, "hydrogen_bonds_accepted": 1, "angle_from_the_leaving_atom": 90}, {"atoms": "Si3–N5", "group": "NH₂", "length_ang": 1.792, "bond_order": 0.68, "charge": -1.0, "hydrogen_bonds_accepted": 1, "angle_from_the_leaving_atom": 89}, {"atoms": "Si3–N6", "group": "NH₂", "length_ang": 1.75, "bond_order": 0.77, "charge": -1.04, "hydrogen_bonds_accepted": 0, "angle_from_the_leaving_atom": 93}, {"atoms": "Si3–O7", "group": "OH", "length_ang": 1.82, "bond_order": 0.51, "charge": -0.99, "hydrogen_bonds_accepted": 0, "angle_from_the_leaving_atom": 178}]}, {"point": "saddle 2", "what": "Between the two ends of its descents, H24 moves from O9 to N2.", "unstable_mode_per_cm": "732i", "that_mode_mostly_changes": ["N2–H24", "O9–H24"], "free_energy_at_25_C_kJ_per_mol": {"ωB97M-V": 44.4, "PBE0-D3(BJ)": 40.0, "r²SCAN-D4": 30.5, "LC-ωPBE-D3(BJ)": 47.1, "CCSD(T)": 43.3, "ωB97M-V in C-PCM": 50.7}, "energy_without_thermal_terms_by_ωB97M-V_kJ_per_mol": -33.7, "note": "By ωB97M-V, with the thermal terms, it lies under a neighbouring minimum, and so is no barrier from that side.", "centre": "Si3", "centre's_charge": 1.69, "centre's_neighbours": [{"atoms": "Si3–N2", "group": "NH(C), which leaves", "length_ang": 1.928, "bond_order": 0.51, "charge": -0.76, "hydrogen_bonds_accepted": 1}, {"atoms": "Si3–N4", "group": "NH₂", "length_ang": 1.783, "bond_order": 0.69, "charge": -1.0, "hydrogen_bonds_accepted": 1, "angle_from_the_leaving_atom": 90}, {"atoms": "Si3–N5", "group": "NH₂", "length_ang": 1.788, "bond_order": 0.69, "charge": -1.0, "hydrogen_bonds_accepted": 1, "angle_from_the_leaving_atom": 88}, {"atoms": "Si3–N6", "group": "NH₂", "length_ang": 1.747, "bond_order": 0.78, "charge": -1.04, "hydrogen_bonds_accepted": 0, "angle_from_the_leaving_atom": 92}, {"atoms": "Si3–O7", "group": "OH", "length_ang": 1.805, "bond_order": 0.53, "charge": -0.99, "hydrogen_bonds_accepted": 0, "angle_from_the_leaving_atom": 178}], "other_changing_bonds": [{"atoms": "N2–H24", "length_ang": 1.386, "bond_order": 0.36}, {"atoms": "O9–H24", "length_ang": 1.155, "bond_order": 0.5}]}, {"point": "intermediate 2", "what": "an adduct", "molecules": "SiCH₁₂N₄O + OH⁻ + 2 H₂O", "free_energy_at_25_C_kJ_per_mol": {"ωB97M-V": 26.8, "PBE0-D3(BJ)": 27.4, "r²SCAN-D4": 19.6, "LC-ωPBE-D3(BJ)": 30.0, "CCSD(T)": 26.8, "ωB97M-V in C-PCM": 42.9}, "energy_without_thermal_terms_by_ωB97M-V_kJ_per_mol": -58.9, "centre": "Si3", "centre's_charge": 1.71, "centre's_neighbours": [{"atoms": "Si3–N2", "group": "NH₂(C), which leaves", "length_ang": 2.071, "bond_order": 0.38, "charge": -0.64, "hydrogen_bonds_accepted": 0}, {"atoms": "Si3–N4", "group": "NH₂", "length_ang": 1.766, "bond_order": 0.72, "charge": -1.01, "hydrogen_bonds_accepted": 1, "angle_from_the_leaving_atom": 87}, {"atoms": "Si3–N5", "group": "NH₂", "length_ang": 1.772, "bond_order": 0.71, "charge": -1.01, "hydrogen_bonds_accepted": 1, "angle_from_the_leaving_atom": 86}, {"atoms": "Si3–N6", "group": "NH₂", "length_ang": 1.736, "bond_order": 0.79, "charge": -1.04, "hydrogen_bonds_accepted": 0, "angle_from_the_leaving_atom": 88}, {"atoms": "Si3–O7", "group": "OH", "length_ang": 1.758, "bond_order": 0.58, "charge": -0.97, "hydrogen_bonds_accepted": 0, "angle_from_the_leaving_atom": 178}]}, {"point": "saddle 3", "what": "Between the two ends of its descents, Si3–N2 breaks.", "unstable_mode_per_cm": "37i", "that_mode_mostly_changes": ["N2–Si3"], "free_energy_at_25_C_kJ_per_mol": {"ωB97M-V": 18.7, "PBE0-D3(BJ)": 24.0, "r²SCAN-D4": 16.6, "LC-ωPBE-D3(BJ)": 27.0, "CCSD(T)": 22.9, "ωB97M-V in C-PCM": 26.4}, "energy_without_thermal_terms_by_ωB97M-V_kJ_per_mol": -42.1, "note": "By ωB97M-V, with the thermal terms, it lies under a neighbouring minimum, and so is no barrier from that side.", "centre": "Si3", "centre's_charge": 1.79, "centre's_neighbours": [{"atoms": "Si3–N2", "group": "NH₂(C), which leaves", "length_ang": 3.047, "bond_order": 0.06, "charge": -0.7, "hydrogen_bonds_accepted": 0}, {"atoms": "Si3–N4", "group": "NH₂", "length_ang": 1.72, "bond_order": 0.79, "charge": -1.06, "hydrogen_bonds_accepted": 0, "angle_from_the_leaving_atom": 78}, {"atoms": "Si3–N5", "group": "NH₂", "length_ang": 1.73, "bond_order": 0.78, "charge": -1.06, "hydrogen_bonds_accepted": 0, "angle_from_the_leaving_atom": 78}, {"atoms": "Si3–N6", "group": "NH₂", "length_ang": 1.736, "bond_order": 0.75, "charge": -1.02, "hydrogen_bonds_accepted": 1, "angle_from_the_leaving_atom": 73}, {"atoms": "Si3–O8", "group": "OH", "length_ang": 1.674, "bond_order": 0.71, "charge": -0.93, "hydrogen_bonds_accepted": 0, "angle_from_the_leaving_atom": 177}]}, {"point": "the products' complex", "molecules": "SiH₆N₃O⁻ + CH₅N + 3 H₂O", "free_energy_at_25_C_kJ_per_mol": {"ωB97M-V": -27.3, "PBE0-D3(BJ)": -30.5, "r²SCAN-D4": -35.5, "LC-ωPBE-D3(BJ)": -21.7, "CCSD(T)": -29.2, "ωB97M-V in C-PCM": -20.6}, "energy_without_thermal_terms_by_ωB97M-V_kJ_per_mol": -104.2, "centre": "Si3", "centre's_charge": 1.74, "centre's_neighbours": [{"atoms": "Si3–N2", "group": "NH₂(C), which leaves", "length_ang": 3.936, "bond_order": 0, "charge": -0.68, "hydrogen_bonds_accepted": 1}, {"atoms": "Si3–N4", "group": "NH₂", "length_ang": 1.743, "bond_order": 0.75, "charge": -1.04, "hydrogen_bonds_accepted": 1}, {"atoms": "Si3–N5", "group": "NH₂", "length_ang": 1.733, "bond_order": 0.77, "charge": -1.06, "hydrogen_bonds_accepted": 0}, {"atoms": "Si3–N6", "group": "NH₂", "length_ang": 1.761, "bond_order": 0.7, "charge": -1.02, "hydrogen_bonds_accepted": 1}, {"atoms": "Si3–O9", "group": "O", "length_ang": 1.603, "bond_order": 0.94, "charge": -1.1, "hydrogen_bonds_accepted": 2}]}], "barrier": {"at_25_C_kJ_per_mol": {"ωB97M-V": 75.2, "PBE0-D3(BJ)": 78.3, "r²SCAN-D4": 70.4, "LC-ωPBE-D3(BJ)": 82.6, "CCSD(T)": 80.0, "ωB97M-V in C-PCM": 80.9}, "range_over_the_methods_kJ_per_mol": 12.2, "that_range_as_percent_of_ωB97M-V's_barrier": 16, "by_ωB97M-V_it_runs": "from the separate reactants to saddle 1", "its_parts_by_ωB97M-V_kJ_per_mol": {"energy_in_a_vacuum": -28.6, "the_continuum": 30.2, "zero_point_energy": 14.8, "thermal_enthalpy": -5.2, "minus_T_times_entropy": 64.0}, "the_same_rise_by_the_structures'_B3LYP-D4_kJ_per_mol": 82.8}, "rates": [{"celsius": 25, "barrier_by_ωB97M-V_kJ_per_mol": 75.2, "log10_of_the_rate_per_second_with_1_mol_per_L_of_etchant": {"ωB97M-V": -0.4, "PBE0-D3(BJ)": -0.9, "r²SCAN-D4": 0.5, "LC-ωPBE-D3(BJ)": -1.7, "CCSD(T)": -1.2, "ωB97M-V in C-PCM": -1.4}, "log10_of_the_dilute_rate_constant_from_the_separate_reactants_by_ωB97M-V_L_per_mol_s": -0.4}, {"celsius": 80, "barrier_by_ωB97M-V_kJ_per_mol": 86.5, "log10_of_the_rate_per_second_with_1_mol_per_L_of_etchant": {"ωB97M-V": 0.1, "PBE0-D3(BJ)": -0.4, "r²SCAN-D4": 0.8, "LC-ωPBE-D3(BJ)": -1.0, "CCSD(T)": -0.6, "ωB97M-V in C-PCM": -0.8}}], "net_reaction": {"about": "That bond's reaction with the neutral reagent, between separate molecules in the continuum with no explicit water, each at 1 mol/L but for water, which is pure. Against eight measured equilibria, ωB97M-V's net reactions are 28 kJ/mol (109%) too favourable for the four in which HF replaces a borate's OH, and 6 (47%) off on average for the rest.", "smiles": "CN[Si](N)(N)N + O >> CN + N[Si](N)(N)O", "free_energy_at_25_C_kJ_per_mol": {"ωB97M-V": -56.9, "PBE0-D3(BJ)": -54.3, "r²SCAN-D4": -59.4, "LC-ωPBE-D3(BJ)": -53.8, "CCSD(T)": -56.0, "ωB97M-V in C-PCM": -55.1}, "energy_without_thermal_terms_by_ωB97M-V_kJ_per_mol": -47.4}, "other_saddles_or_held_points": {"about": "These are the structures' own B3LYP-D4 energies, with no thermal terms, above the reactants' complex. None is on the paths above.", "list": [{"between": ["the products' complex", "an adduct"], "is_a_saddle": true, "energy_kJ_per_mol": 6.9, "changing_bonds_ang": ["N–Si 2.67", "N–H 1.09"]}, {"between": ["an adduct", "an adduct"], "is_a_saddle": true, "energy_kJ_per_mol": 10.8, "changing_bonds_ang": ["O–H 1.24", "O–H 1.19"]}, {"between": ["an adduct", "an adduct"], "is_a_saddle": true, "energy_kJ_per_mol": 18.3, "changing_bonds_ang": ["N–H 1.30", "O–H 1.22"]}, {"between": ["intermediate 1", "an adduct"], "is_a_saddle": true, "energy_kJ_per_mol": 26.3, "changing_bonds_ang": ["N–H 1.34", "O–H 1.19"]}, {"between": ["the reactants' complex", "intermediate 2"], "is_a_saddle": true, "energy_kJ_per_mol": 68.1, "changing_bonds_ang": ["Si–O 2.53"]}]}, "starts_in_the_search": 8185, "series": ["Si(NH₂)₃ bound to N, in which what changes is the group that leaves", "Si(NH₂)₃–NHCH₃ with each etchant"], "structures_ang": {"the separate cluster": ["C -0.129 0.070 -2.218", "N -0.787 -0.070 -0.924", "Si -0.016 -0.029 0.616", "N -1.343 -0.148 1.712", "N 1.010 1.353 0.548", "N 1.052 -1.277 1.146", "H -0.829 0.451 -2.980", "H 0.296 -0.878 -2.601", "H 0.699 0.791 -2.144", "H -1.630 -0.639 -0.977", "H -1.158 -0.276 2.704", "H -2.163 0.440 1.578", "H 1.666 1.537 1.304", "H 0.668 2.224 0.150", "H 0.682 -2.203 1.347", "H 1.982 -1.349 0.738"], "the reactants' complex": ["C 0.385 1.533 1.665", "N -0.348 0.423 1.069", "Si 0.149 -1.213 1.003", "N -1.219 -1.992 0.265", "N 1.474 -1.652 -0.031", "N 0.691 -1.594 2.586", "O -0.305 1.471 -2.379", "O -1.403 -0.950 -2.449", "O 2.113 0.747 -1.566", "O -1.920 2.733 -0.798", "H -0.304 2.297 2.062", "H 1.065 2.035 0.951", "H 0.998 1.175 2.505", "H -0.979 0.735 0.333", "H -2.135 -1.808 0.674", "H -1.138 -2.992 0.080", "H 1.286 -2.228 -0.851", "H 2.358 -1.930 0.391", "H 1.188 -2.461 2.772", "H 0.165 -1.291 3.402", "H -0.287 1.868 -3.262", "H -0.990 -0.031 -2.429", "H -1.344 -1.283 -1.524", "H 1.205 1.042 -1.891", "H 1.925 -0.049 -1.017", "H -1.266 2.262 -1.430", "H -1.361 3.154 -0.130"], "saddle 1": ["C 2.637 0.771 -1.328", "N 1.841 -0.143 -0.506", "Si 0.086 -0.322 -0.720", "N -0.435 1.289 -0.261", "N -0.118 -0.669 -2.406", "N -0.140 -1.629 0.395", "O -0.928 1.180 2.452", "O 1.974 0.632 2.200", "O -2.440 -0.469 -0.750", "O -3.113 -0.434 1.700", "H 2.199 1.781 -1.314", "H 3.663 0.858 -0.932", "H 2.711 0.462 -2.388", "H 2.307 -1.049 -0.451", "H -1.337 1.558 -0.647", "H 0.240 2.028 -0.461", "H -1.042 -0.928 -2.740", "H 0.593 -1.256 -2.840", "H -1.094 -1.842 0.668", "H 0.462 -1.636 1.216", "H -0.719 1.299 1.477", "H 1.034 0.739 2.443", "H 1.945 0.375 1.232", "H -2.694 -1.320 -1.133", "H -2.845 -0.481 0.683", "H -3.098 -1.351 2.009", "H -1.689 0.557 2.399"], "intermediate 1": ["C 2.112 1.297 0.570", "N 0.669 1.048 0.574", "Si -0.039 -0.670 0.943", "N 0.695 -1.312 -0.556", "N -1.688 0.018 0.805", "N 0.801 -0.802 2.473", "O -0.778 -2.298 1.284", "O -2.973 -0.766 -1.534", "O -0.205 2.051 -1.708", "O -0.522 -0.440 -2.884", "H 2.615 0.668 -0.182", "H 2.336 2.346 0.303", "H 2.607 1.094 1.540", "H 0.254 1.702 1.242", "H 1.562 -0.865 -0.851", "H 0.857 -2.318 -0.545", "H -1.774 1.033 0.832", "H -2.356 -0.376 1.465", "H 1.268 -0.014 2.908", "H 0.584 -1.533 3.144", "H -1.369 -2.574 0.571", "H -2.531 -0.481 -0.679", "H -2.228 -0.703 -2.171", "H 0.138 1.634 -0.803", "H 0.519 2.612 -2.020", "H -0.436 0.515 -2.653", "H -0.120 -0.865 -2.066"], "saddle 2": ["C 2.118 1.277 0.490", "N 0.668 1.052 0.541", "Si -0.054 -0.689 0.947", "N 0.697 -1.342 -0.532", "N -1.690 0.011 0.777", "N 0.780 -0.752 2.481", "O -0.782 -2.297 1.325", "O -2.940 -0.774 -1.586", "O -0.251 2.027 -1.617", "O -0.468 -0.374 -2.874", "H 2.570 0.702 -0.334", "H 2.345 2.340 0.298", "H 2.639 0.986 1.419", "H 0.292 1.690 1.248", "H 1.577 -0.915 -0.819", "H 0.833 -2.352 -0.524", "H -1.776 1.026 0.785", "H -2.370 -0.371 1.433", "H 1.226 0.060 2.897", "H 0.548 -1.452 3.178", "H -1.367 -2.602 0.619", "H -2.515 -0.496 -0.722", "H -2.188 -0.683 -2.211", "H 0.160 1.571 -0.639", "H 0.434 2.632 -1.934", "H -0.401 0.570 -2.571", "H -0.086 -0.845 -2.077"], "intermediate 2": ["C 2.206 1.268 0.378", "N 0.750 1.071 0.518", "Si -0.046 -0.781 0.995", "N 0.725 -1.391 -0.472", "N -1.628 -0.015 0.770", "N 0.822 -0.696 2.496", "O -0.755 -2.328 1.436", "O -2.818 -0.788 -1.663", "O -0.273 2.163 -1.892", "O -0.346 -0.243 -2.851", "H 2.575 0.733 -0.507", "H 2.447 2.335 0.251", "H 2.735 0.888 1.262", "H 0.420 1.698 1.258", "H 1.639 -1.016 -0.716", "H 0.789 -2.407 -0.514", "H -1.698 1.001 0.736", "H -2.339 -0.358 1.416", "H 1.240 0.153 2.861", "H 0.596 -1.348 3.241", "H -1.347 -2.685 0.760", "H -2.436 -0.532 -0.778", "H -2.046 -0.637 -2.256", "H 0.296 1.435 -0.359", "H -1.180 2.485 -1.787", "H -0.336 0.728 -2.518", "H 0.009 -0.735 -2.066"], "saddle 3": ["C 0.644 -1.561 -1.917", "N -0.185 -0.581 -1.220", "Si -0.320 -0.599 1.824", "N -1.085 0.891 1.430", "N -1.053 -2.110 1.410", "N 1.360 -0.580 1.391", "O 0.595 2.385 -1.630", "O -0.410 -0.537 3.495", "O 2.251 1.954 0.378", "O -1.974 2.435 -1.563", "H 0.609 -1.494 -3.022", "H 0.341 -2.583 -1.635", "H 1.698 -1.439 -1.616", "H 0.109 0.376 -1.454", "H -1.159 1.160 0.452", "H -1.965 1.090 1.903", "H -1.981 -2.287 1.795", "H -1.053 -2.350 0.420", "H 1.607 -1.111 0.558", "H 1.989 -0.855 2.147", "H 0.986 2.632 -2.480", "H -1.159 -0.666 -1.515", "H -0.210 -1.363 3.958", "H 1.641 2.128 -0.408", "H 1.929 1.101 0.761", "H -2.260 1.553 -1.838", "H -0.946 2.412 -1.627"], "the products' complex": ["C 0.745 -2.627 -2.317", "N -0.604 -2.412 -1.789", "Si -0.092 0.177 1.132", "N -0.668 -1.464 1.241", "N 1.532 -0.023 0.559", "N 0.177 1.019 2.655", "O -1.614 0.149 -2.218", "O 1.286 3.491 1.835", "O -1.141 1.036 0.278", "O -0.386 3.412 -0.437", "H 1.349 -1.717 -2.176", "H 0.699 -2.824 -3.400", "H 1.286 -3.468 -1.843", "H -0.576 -2.263 -0.771", "H -1.667 -1.593 1.394", "H -0.155 -2.110 1.840", "H -1.187 -3.234 -1.953", "H 1.687 -0.598 -0.266", "H -0.671 1.314 3.142", "H 0.775 0.541 3.331", "H -1.292 -0.795 -2.166", "H 0.948 2.626 2.194", "H 0.751 3.604 1.019", "H -1.447 0.495 -1.294", "H 2.138 0.794 0.526", "H -1.162 3.985 -0.359", "H -0.708 2.483 -0.157"]}, "run_times": ["search by a learned potential (OrbMol-v2) plus a model of solvation (27 atoms): 542 s on 32 vCPUs (Intel Xeon).", "convergence of saddles, with the descents to their ends, by B3LYP-D4 in C-PCM water, in PySCF, 8 runs (27 atoms): 291 to 678 s each on 8 vCPUs (AMD EPYC, Intel Xeon).", "relaxation of the lowest candidates by B3LYP-D4 in C-PCM water, in PySCF, 5 runs (27 atoms): 80 to 403 s each on 8 vCPUs (AMD EPYC, Intel Xeon).", "vibrations by B3LYP-D4 in C-PCM water, in PySCF, 8 runs (16 to 27 atoms): 132 to 910 s each on 16 vCPUs (AMD EPYC, Intel Xeon).", "def2-TZVPD single points in PySCF, in four functionals in SMD water, and in ωB97M-V also in C-PCM and a vacuum, 13 runs (3 to 27 atoms): 18 to 1,233 s each on 4 vCPUs (AMD EPYC, Intel Xeon).", "search by a learned potential (OrbMol-v2) plus a model of solvation, 3 runs (11 to 16 atoms): 99 to 298 s each on 16 vCPUs (AMD EPYC).", "relaxation of the lowest candidates by B3LYP-D4 in C-PCM water, in PySCF, 5 runs (3 to 16 atoms): 12 to 153 s each on 4 vCPUs (AMD EPYC).", "vibrations by B3LYP-D4 in C-PCM water, in PySCF, 4 runs (3 to 12 atoms): 7 to 191 s each on 4 vCPUs (AMD EPYC).", "search by a learned potential (OrbMol-v2) plus a model of solvation, 2 runs (3 to 7 atoms): 10 to 16 s each on 4 vCPUs (AMD EPYC)."]}